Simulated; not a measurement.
{"formula": "Pr4O4Se3", "space_group": "Amm2", "property": "lattice thermal conductivity", "of": {"temperature_K": 600}, "method": {"name": "the phonons' Boltzmann equation with three-phonon, four-phonon and isotope scattering, and wave-like tunnelling between branches, on forces from r²SCAN", "program": "Our DFT code, phono3py 4.13 and FourPhonon 1.3, with our own scripts for the force constants", "known_error": "In our test of r²SCAN near 300 K on 44 crystals that are bonded in three dimensions, it lay typically 13% above single crystals' measured values and 50% above polycrystals', and one in ten was off by a factor of 2."}, "notes": ["The conductivity is a mean over directions, for the perfect lattice as it is at 0 K, whether or not that survives to this temperature.", "The force constants were fitted to the forces in 128 randomly displaced supercells, with Born charges found by perturbation theory in our DFT code with r²SCAN.", "The strongest bonds set the cubic forces' share, which says little of a loosely held atom.", "The carriers' medians are weighted by the heat that each mode carries, and that of the free path needn't be the product of the other two. These medians follow whichever modes still carry the heat, so more scattering can raise them.", "The carriers' speed along a direction is only its part that way, and the figures that name no direction are of the mean.", "Branches are counted from the lowest at each wavevector.", "The phonons' mesh has 910 wavevectors, and a listed mode's share of the heat is that of all its equivalent wavevectors together. The modes nearest Γ also stand for the longer waves that the mesh misses, so their shares, and those of the lowest frequencies, depend on the mesh.", "Tunnelling between branches is in the conductivity, and is left out of the shares of the heat and of the medians.", "The 4f levels of Pr, which scatter phonons and hold heat in a real crystal, are left out.", "An element's sites are numbered in the order in which the structure lists them.", "Wavevectors q are in the reciprocal axes of the conventional cell.", "Our tests of these vibrations against measurement had no crystal with a partly filled 4f shell in the core.", "The remaining notes are on the crystal's structure and ground state.", "Pr is calculated as trivalent, with its 4f electrons held in the core, so their moment and levels are left out. Its PAW file is pslibrary's, regenerated with an added f projector that was set by agreement with VASP.", "Pr's filled 4f level can really lie above the anions' bands, and narrow the gap greatly.", "The gap in r²SCAN is typically 20 to 30% too narrow, by our tests."], "values": {"conductivity_W_per_m_K": 2.6, "conductivity_by_axis_W_per_m_K": {"a": 2.8, "b": 3.5, "c": 1.4}, "isotopically_pure_conductivity_W_per_m_K": 2.6, "conductivity_in_100_nm_grains_W_per_m_K": 2.1, "conductivity_by_axis_within_one_100_nm_grain_W_per_m_K": {"a": 2.3, "b": 3.0, "c": 1.1}, "frequency_below_which_heat_is_carried_in_100_nm_grains_cm-1": {"50%": 68, "90%": 357}, "percent_of_heat_by_the_lowest_three_branches_in_100_nm_grains": 53, "lattice_thermal_diffusivity_mm2_per_s": 1.3, "isochoric_heat_capacity_MJ_per_m3_K": 1.94, "heat_carriers": {"median_free_path_nm": 9.6, "median_speed_km_per_s": 2.2, "median_lifetime_ps": 4.7, "percent_of_heat_capacity_that_carries_half_the_heat": 2.2}, "heat_carriers_along_the_best_direction": {"median_speed_km_per_s": 1.6, "median_lifetime_ps": 3.8, "percent_of_heat_capacity_that_carries_half_the_heat": 3.1}, "heat_carriers_along_the_worst_direction": {"median_speed_km_per_s": 1.8, "median_lifetime_ps": 12, "percent_of_heat_capacity_that_carries_half_the_heat": 0.25}, "frequency_below_which_heat_is_carried_cm-1": {"50%": 55, "90%": 309}, "percent_of_heat_by_frequency_cm-1": {"0 to 50": 46, "50 to 100": 31, "100 to 150": 9, "150 to 200": 3, "200 to 250": 0, "250 to 300": 0, "300 to 350": 2, "350 to 400": 4, "over 400": 4}, "percent_of_heat_by_branch": {"1": 21, "2": 21, "3": 19, "4": 8, "5": 4, "6": 4, "7 to 33": 23}, "modes_that_carry_the_most_heat": [{"branch": 3, "at": "q = (0, 0, 1/5)", "equivalent_wavevectors": 2, "frequency_cm-1": 23, "speed_km_per_s": 4.4, "lifetime_ps": 45, "percent_of_heat": 2.5}, {"branch": 3, "at": "q = (0, 1/13, 0)", "equivalent_wavevectors": 2, "frequency_cm-1": 33, "speed_km_per_s": 5.1, "lifetime_ps": 24, "percent_of_heat": 2.5}, {"branch": 3, "at": "q = (1/7, 0, 0)", "equivalent_wavevectors": 2, "frequency_cm-1": 27, "speed_km_per_s": 4.7, "lifetime_ps": 26, "percent_of_heat": 1.9}, {"branch": 2, "at": "q = (1/7, 1/13, 0)", "equivalent_wavevectors": 4, "frequency_cm-1": 25, "speed_km_per_s": 2.8, "lifetime_ps": 33, "percent_of_heat": 1.5}, {"branch": 1, "at": "q = (1/7, 0, 1/5)", "equivalent_wavevectors": 4, "frequency_cm-1": 19, "speed_km_per_s": 2.6, "lifetime_ps": 41, "percent_of_heat": 1.5}, {"branch": 2, "at": "q = (0, 1/13, 1/5)", "equivalent_wavevectors": 4, "frequency_cm-1": 21, "speed_km_per_s": 2.5, "lifetime_ps": 38, "percent_of_heat": 1.4}, {"branch": 3, "at": "q = (1/7, 0, 1/5)", "equivalent_wavevectors": 4, "frequency_cm-1": 31, "speed_km_per_s": 4.1, "lifetime_ps": 16, "percent_of_heat": 1.4}, {"branch": 2, "at": "q = (1/7, 0, 0)", "equivalent_wavevectors": 2, "frequency_cm-1": 15, "speed_km_per_s": 2.7, "lifetime_ps": 61, "percent_of_heat": 1.4}], "heat_capacity_weighted_anharmonic_linewidth_percent_of_frequency": 3.2, "cubic_forces_at_classical_thermal_displacements_percent_of_harmonic": 24, "four_phonon_percent_of_heat_carrying_phonons_scattering": 11, "tunnelling_percent_of_conductivity": 11}, "structure": {"cell": {"a": 8.551, "b": 4.058, "c": 13.087}, "sites": [["Pr", "2a", 0, 0, 0], ["Pr", "2b", 0.5, 0, 0.0171], ["Pr", "4c", 0.2366, 0, 0.6838], ["O", "2a", 0, 0, 0.5878], ["O", "2b", 0.5, 0, 0.6154], ["O", "4c", 0.2438, 0, 0.0878], ["Se", "2a", 0, 0, 0.3116], ["Se", "4c", 0.3549, 0, 0.3556]], "relaxed_in": "r²SCAN", "starting_structure": "a measured one from the Crystallography Open Database"}, "ground_state": {"method": "r²SCAN", "program": "our DFT code", "energy_above_hull_meV_per_atom": 0, "magnetic_order_without_4f_moments": "none"}, "notes_on_the_results": {"notes": ["The conductivity would be 12% higher without four-phonon scattering, and 1% lower in the relaxation-time approximation.", "Our own correction for the longest sound waves, which phono3py's mesh samples poorly, gives 8% of the conductivity.", "The grains' walls are taken to scatter every phonon. The conductivity in grains includes 0.28 W/(m K) of tunnelling, which was calculated again with the walls' scattering added to the modes' widths. The values by axis within one grain include tunnelling.", "Tunnelling isn't calculated again for the mean values without four-phonon scattering and with one isotope of each element, but is held at 0.28 W/(m K).", "By the fitted force constants, the lowest optical mode at Γ is 47 cm⁻¹, moving the atoms mostly along a, with 70% of its kinetic energy on Se (49% on Se2 and 21% on Se1) and 26% on Pr (15% on Pr1); and the lowest mode of the waves that double the cell, at the zone-boundary point q = (0, 0, 1), is 28 cm⁻¹, moving the atoms mostly along a, with 66% of its kinetic energy on Pr (33% on Pr3 and 24% on Pr1) and 26% on Se (18% on Se2). Under 40 cm⁻¹ the fit can be off by tens of cm⁻¹, and can hide a weak instability. A mode can be low because its atoms are heavy, so these shares needn't show which atom is held most loosely.", "A separate calculation of its harmonic spectrum, by frozen waves, found no imaginary mode at its own wavevectors."]}, "run_times": {"this_property": ["Drawing of randomly displaced supercells: 2 s on 4 vCPUs (AMD EPYC).", "Our DFT code, r²SCAN single point, 130 runs: from 12 s (55 atoms, 6 k-points) to 50 s (55 atoms, 24 k-points) on 16 vCPUs (AMD EPYC), summing to 61 min.", "Our DFT code, r²SCAN single point, 2 runs (33 atoms, 2×2×2 k-mesh): 22 s each on 4 vCPUs (AMD EPYC).", "Our DFT code, r²SCAN DFPT permittivity and Born charges with their ground state (11 atoms, 80 k-points, 2,080-point k-mesh for the field's response in a reduced basis, 7,056-point k-mesh for the sum of the electric susceptibility): 8.3 min on 16 vCPUs (AMD EPYC).", "phono3py and FourPhonon, phonon Boltzmann transport with three-phonon scattering and randomly sampled four-phonon processes, after a fit of force constants to given forces (11 atoms, 910 three-phonon q-points): 4.2 min on 16 vCPUs (Intel Xeon).", "Together these used 20 vCPU-hours."]}}